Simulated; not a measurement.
{"material": "amorphous C₃₁N₂₇Si₂₃H₁₉ at 2.807 g/cm³", "family": "covalent amorphous films", "design": {"base": "Si", "second": "N", "second_percent": 27, "third": "H", "third_percent": 19, "fourth": "C", "fourth_percent": 31, "packing": 98}, "nominal_atomic_percent": {"C": 31.0, "H": 19.0, "N": 27.0, "Si": 23.0}, "method": "One cell of this glass, which learned potentials quenched from the melt and DFT then relaxed. One cell's values scatter about the glass's. Springs hindered gas molecules from forming while it was hot, and where there is Si they also hinder any O from bonding to C or H. The density is an input. So fast a quench leaves far more dangling bonds than a real film has, and the composition may really crystallise or unmix. VASP then calculated the cells in r²SCAN+rVV10 at one k-point, without spin. A cell counts as relaxed if no force is over 0.15 eV/Å. A learned potential proposes how the ions follow a strain or a field, and directions in which it slides are pinned. That can leave one cell's modulus a fifth too high. The moduli are Voigt's averages, an upper bound. Neighbours are counted within 0.4 Å of the sum of their covalent radii but not across four-membered rings, and their means are over the atoms other than hydrogen. The mean bond length averages each kind of bond's median, and leaves out bonds to hydrogen. The formation energy is from the elements' crystals and molecules, whose runs had their own cutoff and k-meshes, with no correction. The electrons' responses are plain r²SCAN's. The spectrum is of independent electrons on a finer mesh, with the empty bands raised by HSE06's shift. The index is at 633 nm, from ε∞ in a finite field, with that spectrum's dispersion. A defect's absorption can pull a cell's index below √ε∞.", "check_against_measurements": {"summary": "Against measurements on deposited films, at their measured densities, this method's mean error, and its root-mean-square error in a change, were: Young's modulus 15% high and 31% (9 cases, and 4 with no value); index 31% high and 76% (10 cases, and 7 with no value); dielectric constant κ 4% low and 23% (13 cases, and 1 with no value). Over amorphous materials of all sorts, they were 1% high and 2% for 50 bond lengths, and 1% high and 13% for 53 coordination numbers. The index did no better than predicting no change. No formation energy or thermal conductivity was compared.", "properties": {"Young's modulus": {"bar": "missed, with an error in a change of 31%, against a bar of 22% and 143% for predicting no change", "least_change_taken_as_resolved": "37%"}, "dielectric constant κ": {"bar": "missed, with an error in a change of 23%, against a bar of 15% and 40% for predicting no change", "least_change_taken_as_resolved": "27%"}, "mean bond length": {"bar": "missed, with an error in a change of 2.7% among films, against a bar of 2% and 22% for predicting no change", "least_change_taken_as_resolved": "4%"}, "mean coordination number": {"bar": "missed, with an error in a change of 13% (15% among films), against a bar of 10% and 69% for predicting no change", "least_change_taken_as_resolved": "17%"}}, "failed": {"refractive index": "an error in a change of 76%, against a bar of 3.5% and 18% for predicting no change"}}, "atoms_in_the_cell": {"C": 36, "H": 22, "N": 32, "Si": 27}, "density_g_per_cm3": 2.807, "youngs_modulus_gpa": 259.307, "mean_coordination": 3.495, "mean_bond_length_angstrom": 1.68, "formation_energy_ev_per_atom": -0.368, "pressure_gpa": 6.509, "bulk_modulus_gpa": 179.907, "shear_modulus_gpa": 102.918, "failures": [], "structure_from_the_learned_potential": {"cubic_cell_side_angstrom": 9.942, "positions_angstrom": {"C": [[9.18, 1.468, 9.507], [3.304, 2.111, 6.955], [8.449, 0.947, 7.23], [8.804, 3.864, 0.677], [8.845, 1.676, 1.932], [0.845, 0.91, 7.142], [5.454, 9.398, 8.746], [6.281, 5.127, 8.153], [7.193, 2.588, 8.221], [0.016, 4.397, 8.44], [1.321, 3.186, 1.95], [4.135, 1.191, 0.643], [0.942, 2.237, 7.462], [2.343, 4.196, 7.666], [8.562, 2.072, 8.195], [6.645, 3.781, 1.446], [9.537, 0.356, 6.721], [1.297, 4.988, 7.984], [2.033, 0.051, 7.183], [2.199, 2.836, 7.419], [3.287, 0.784, 6.872], [4.999, 1.736, 9.653], [9.662, 3.061, 7.685], [3.82, 9.781, 0.532], [4.452, 8.907, 9.621], [0.132, 4.525, 0.039], [5.154, 3.21, 9.376], [5.58, 0.868, 8.743], [7.08, 0.588, 6.868], [1.885, 1.76, 1.521], [3.426, 2.023, 1.621], [6.584, 3.712, 8.932], [6.284, 1.578, 7.643], [7.34, 4.31, 0.253], [8.849, 2.325, 0.756], [1.465, 3.928, 0.624]], "H": [[6.462, 2.703, 1.424], [8.022, 5.867, 2.911], [4.475, 3.424, 8.556], [1.844, 3.241, 9.813], [3.321, 4.62, 7.534], [4.157, 2.695, 6.66], [2.255, 4.667, 0.664], [9.122, 5.051, 8.18], [0.308, 1.645, 9.34], [1.716, 1.692, 0.451], [4.155, 0.247, 6.545], [4.797, 3.848, 0.242], [5.184, 5.219, 8.18], [6.929, 0.771, 5.817], [9.306, 3.38, 6.704], [8.829, 4.183, 1.717], [0.262, 3.111, 2.1], [3.529, 3.069, 1.332], [5.533, 2.037, 7.006], [2.115, 9.513, 8.18], [3.033, 9.412, 1.163], [6.684, 0.356, 1.089]], "N": [[7.77, 7.443, 0.333], [0.81, 4.591, 4.844], [8.306, 5.599, 6.019], [5.854, 7.173, 6.178], [8.197, 3.395, 4.374], [0.874, 7.197, 6.307], [3.305, 6.999, 7.987], [8.179, 0.675, 4.217], [6.476, 4.468, 2.509], [5.257, 6.389, 0.56], [5.762, 2.012, 3.651], [3.372, 8.311, 5.456], [3.28, 0.527, 3.922], [8.121, 7.904, 7.749], [0.846, 9.278, 4.57], [6.69, 7.193, 3.031], [3.289, 3.269, 4.258], [3.269, 5.746, 5.531], [2.515, 6.723, 0.762], [4.05, 5.454, 2.883], [8.983, 5.811, 3.242], [8.261, 8.125, 5.144], [5.739, 4.537, 5.142], [1.325, 0.446, 2.016], [5.749, 9.321, 4.456], [4.106, 7.912, 2.72], [9.111, 9.931, 9.848], [0.474, 7.455, 9.089], [0.736, 1.982, 4.223], [9.169, 8.518, 2.355], [6.684, 9.727, 1.928], [1.538, 6.823, 3.47]], "Si": [[9.023, 2.052, 3.696], [1.616, 3.404, 3.821], [1.581, 0.561, 3.687], [2.896, 6.742, 2.458], [9.164, 9.565, 5.079], [3.879, 7.173, 9.691], [6.787, 6.067, 9.76], [9.626, 0.054, 1.579], [7.52, 8.225, 1.867], [1.65, 6.059, 5.017], [4.125, 4.753, 4.448], [4.111, 8.982, 4.03], [0.061, 6.983, 2.552], [8.911, 8.302, 9.225], [4.033, 1.972, 3.385], [0.744, 6.343, 0.494], [6.619, 0.514, 3.488], [5.26, 6.55, 2.311], [8.906, 7.175, 6.397], [6.536, 3.54, 3.962], [1.548, 6.738, 7.954], [4.02, 7.056, 6.384], [1.786, 8.748, 5.858], [9.063, 4.843, 4.622], [6.605, 5.451, 6.382], [6.644, 7.886, 4.618], [6.611, 8.739, 7.423]]}}, "structure_relaxed_by_dft": {"cubic_cell_side_angstrom": 9.942, "positions_angstrom": {"C": [[9.193, 1.501, 9.48], [3.318, 2.03, 7.0], [8.432, 1.036, 7.187], [8.801, 3.879, 0.669], [8.806, 1.659, 1.892], [0.837, 0.889, 7.169], [5.581, 9.511, 8.874], [6.261, 5.173, 8.135], [7.202, 2.708, 8.181], [0.042, 4.4, 8.447], [1.294, 3.178, 1.96], [4.152, 1.249, 0.67], [0.964, 2.218, 7.489], [2.384, 4.155, 7.706], [8.571, 2.137, 8.188], [6.676, 3.839, 1.445], [9.52, 0.385, 6.728], [1.352, 4.982, 8.024], [2.013, 9.929, 7.261], [2.23, 2.798, 7.471], [3.298, 0.698, 6.963], [5.026, 1.826, 9.704], [9.696, 3.074, 7.688], [3.847, 9.831, 0.55], [4.539, 8.969, 9.673], [0.134, 4.529, 0.037], [5.143, 3.28, 9.388], [5.638, 0.976, 8.796], [7.073, 0.716, 6.84], [1.871, 1.773, 1.506], [3.399, 2.05, 1.634], [6.575, 3.783, 8.945], [6.27, 1.677, 7.636], [7.354, 4.365, 0.256], [8.847, 2.327, 0.729], [1.463, 3.957, 0.665]], "H": [[6.626, 2.747, 1.472], [7.995, 6.083, 3.031], [4.514, 3.418, 8.509], [1.922, 3.317, 9.855], [3.369, 4.573, 7.58], [4.154, 2.604, 6.635], [2.233, 4.719, 0.782], [9.141, 5.054, 8.17], [0.323, 1.672, 9.338], [1.709, 1.703, 0.432], [4.164, 0.136, 6.645], [4.724, 3.945, 0.204], [5.169, 5.315, 8.186], [6.832, 0.787, 5.795], [9.37, 3.4, 6.692], [8.842, 4.188, 1.717], [0.234, 3.09, 2.082], [3.509, 3.107, 1.38], [5.5, 2.1, 7.009], [2.042, 9.445, 8.255], [3.035, 9.451, 1.149], [6.68, 0.342, 1.096]], "N": [[7.801, 7.457, 0.302], [0.775, 4.568, 4.821], [8.261, 5.563, 5.967], [5.745, 6.877, 5.881], [8.164, 3.386, 4.277], [0.839, 7.157, 6.292], [3.352, 7.014, 7.978], [8.161, 0.64, 4.19], [6.31, 4.504, 2.483], [5.28, 6.38, 0.559], [5.741, 1.96, 3.576], [3.331, 8.262, 5.429], [3.265, 0.481, 3.901], [8.136, 7.945, 7.725], [0.821, 9.248, 4.577], [6.719, 7.17, 3.012], [3.245, 3.208, 4.276], [3.212, 5.689, 5.551], [2.548, 6.769, 0.77], [4.029, 5.413, 2.929], [8.975, 5.828, 3.228], [8.24, 8.097, 5.123], [5.685, 4.344, 5.154], [1.311, 0.466, 2.006], [5.739, 9.277, 4.463], [4.152, 7.864, 2.73], [9.136, 0.003, 9.811], [0.498, 7.461, 9.069], [0.698, 1.95, 4.198], [9.188, 8.497, 2.313], [6.673, 9.692, 1.92], [1.544, 6.791, 3.46]], "Si": [[8.989, 2.014, 3.663], [1.581, 3.375, 3.835], [1.557, 0.52, 3.691], [2.931, 6.731, 2.477], [9.135, 9.551, 5.104], [3.929, 7.222, 9.701], [6.808, 6.11, 9.721], [9.626, 0.046, 1.542], [7.521, 8.206, 1.841], [1.619, 6.035, 5.025], [4.081, 4.688, 4.49], [4.106, 8.934, 4.029], [0.084, 6.97, 2.531], [8.939, 8.324, 9.187], [4.005, 1.934, 3.388], [0.799, 6.354, 0.457], [6.593, 0.454, 3.486], [5.332, 6.39, 2.318], [8.848, 7.144, 6.387], [6.488, 3.48, 3.925], [1.581, 6.723, 7.948], [4.037, 7.011, 6.333], [1.764, 8.727, 5.882], [9.033, 4.824, 4.584], [6.552, 5.349, 6.317], [6.604, 7.818, 4.643], [6.647, 8.919, 7.482]]}}, "run_times": ["melt and quenches on learned NEPs in LAMMPS, and an anneal on PET-MAD-S 1.6, 6 runs (113 to 118 atoms): 5,267 to 6,281 s each on 4 vCPUs (AMD EPYC).", "r²SCAN+rVV10 relaxation in VASP, 6 runs (113 to 118 atoms): 431 to 912 s each on 16 vCPUs (AMD EPYC, Intel Xeon).", "r²SCAN response to a field in VASP (117 atoms): 1,025 s on 16 vCPUs (AMD EPYC).", "r²SCAN+rVV10 force constants in VASP (117 atoms): 779 s on 16 vCPUs (AMD EPYC).", "r²SCAN+rVV10 elastic constants in VASP, 5 runs (113 to 117 atoms): 603 to 1,511 s each on 16 vCPUs (AMD EPYC).", "HSE06 levels in VASP, 4 runs (113 to 118 atoms): 116 to 472 s each on 16 vCPUs (AMD EPYC).", "r²SCAN optical spectrum in VASP, 4 runs (113 to 118 atoms): 390 to 749 s each on 16 vCPUs (AMD EPYC, Intel Xeon).", "r²SCAN response to a field in VASP, with no result, 3 runs: 62 to 2,188 s each on 16 vCPUs (AMD EPYC, Intel Xeon).", "r²SCAN+rVV10 elastic constants in VASP, with no result: 483 s on 16 vCPUs (AMD EPYC)."]}